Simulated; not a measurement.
{"formula": "Ag2TiTe3", "space_group": "P2_1/m", "property": "Bader charges", "method": {"name": "r²SCAN+rVV10, with Bader's analysis of the density", "program": "our DFT code", "known_error": "In our tests on over 100 crystals, our DFT code's and VASP's mean charges of an element differed by 0.01 e in the median, and by about 0.3 e at most, in perchlorates, where our DFT code's match a calculation with all the electrons."}, "notes": ["Sites are numbered by element in the order of the structure's list, and are given only where an element's atoms differ by 0.05 e or more.", "A Bader charge is not an oxidation state: in a salt it's usually smaller, and in an alloy it also counts how the atoms share the space.", "Our own script averages the atoms' charges, and gives any maximum of the density on a bond between two like atoms of a non-metal or metalloid to those atoms.", "The values leave out spin–orbit coupling.", "The remaining notes are on the crystal's structure and ground state.", "r²SCAN+rVV10 puts Cu's and Ag's filled d levels too high, so such a compound's gap is typically 0.6 to 1.1 eV too narrow, and can close."], "caution": "The crystal's structure or ground state is in some doubt; see the notes after the results.", "values": {"mean_charges_e": {"Ag": 0.04, "Ti": 1.48, "Te": -0.52}, "charges_of_unlike_sites_e": {"Te1": -0.41, "Te2": -0.55, "Te3": -0.6}, "mean_basin_volumes_Å3": {"Ag": 20.6, "Ti": 11.6, "Te": 36.4}}, "structure": {"cell": {"a": 7.725, "b": 3.938, "c": 10.752, "beta": 98.11}, "sites": [["Ag", "2e", 0.0668, 0.25, 0.4245], ["Ag", "2e", 0.6062, 0.25, 0.0721], ["Ti", "2e", 0.2351, 0.25, 0.7145], ["Te", "2e", 0.5682, 0.25, 0.8059], ["Te", "2e", 0.6974, 0.25, 0.4634], ["Te", "2e", 0.953, 0.25, 0.169]], "relaxed_in": "r²SCAN+rVV10", "starting_structure": "a calculated one from the Alexandria database"}, "ground_state": {"method": "r²SCAN+rVV10", "program": "our DFT code", "energy_above_hull_meV_per_atom": 67, "magnetic_order": "none"}, "notes_on_the_results": {"notes": ["The remaining notes are on the crystal's structure and ground state.", "Another structure of this formula, one built by analogy with a form of Cu₂TiTe₃, in space group C2/m, lies 25 meV per atom below the crystal."]}, "run_times": {"this_property": ["Our DFT code, r²SCAN+rVV10 single point with Bader charges (12 atoms, 120 k-points): 28 s on 16 vCPUs (Intel Xeon)."]}}